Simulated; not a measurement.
{"formula": "HfPt6Sb", "space_group": "P4/mmm", "property": "Bader charges", "method": {"name": "r²SCAN, with Bader's analysis of the density", "program": "our DFT code", "known_error": "In our tests on over 100 crystals, our DFT code's and VASP's mean charges of an element differed by 0.01 e in the median, and by about 0.3 e at most, in perchlorates, where our DFT code's match a calculation with all the electrons."}, "notes": ["Sites are numbered by element in the order of the structure's list, and are given only where an element's atoms differ by 0.05 e or more.", "A Bader charge is not an oxidation state: in a salt it's usually smaller, and in an alloy it also counts how the atoms share the space.", "Our own script averages the atoms' charges, and gives any maximum of the density on a bond between two like atoms of a non-metal or metalloid to those atoms.", "Electrons between the atoms, as in an electride, count as an atom's unless the density has a maximum there.", "The values leave out spin–orbit coupling."], "values": {"mean_charges_e": {"Hf": 2.02, "Pt": -0.49, "Sb": 0.92}, "charges_of_unlike_sites_e": {"Pt1": -0.55, "Pt2": -0.41, "Pt3": -0.49}, "mean_basin_volumes_Å3": {"Hf": 11.2, "Pt": 17.4, "Sb": 15.8}}, "structure": {"cell": {"a": 4.02, "c": 8.117}, "sites": [["Hf", "1a", 0, 0, 0], ["Pt", "1c", 0.5, 0.5, 0], ["Pt", "1d", 0.5, 0.5, 0.5], ["Pt", "4i", 0, 0.5, 0.2421], ["Sb", "1b", 0, 0, 0.5]], "relaxed_in": "r²SCAN", "starting_structure": "a calculated one from the Alexandria database"}, "ground_state": {"method": "r²SCAN", "program": "our DFT code", "energy_above_hull_meV_per_atom": 74, "magnetic_order": "none"}, "run_times": {"this_property": ["Our DFT code, r²SCAN single point with Bader charges (8 atoms, 648 k-points): 56 s on 4 vCPUs (Intel Xeon)."]}}